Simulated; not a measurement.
{"formula": "Y3Mg3RhAl2", "space_group": "P-62m", "property": "relaxed structure and formation energy", "method": {"name": "r²SCAN", "program": "dft", "known_error": "On alloys and other crystals with few anions or none in our tests, it missed measured formation enthalpies by 0.05 eV per atom and volumes by 1.5% on average. Its competing phases and elements may have used any of our builds. Put on one zero, their energies agreed within 0.13 meV per atom in nine of ten, but about one magnetic run in fifty ended in another state."}, "notes": ["A learned potential took the relaxation's first steps, and DFT finished it. No distortion of lower symmetry was looked for, except any that an order of spins or orbitals brings, so the crystal may be unstable against one.", "The hull is built from a list of measured and predicted phases of these elements, in the same method. Most of those were relaxed by a learned potential and then loosely by DFT, which in a few left the potential's cell as it was.", "In our tests the cohesive energies of 22 transition metals missed by 0.4 eV per atom on average, and a compound carries its elements' errors in proportion.", "The states at the Fermi level are averaged over about 0.1 eV.", "The formation energy is relative to hcp Y (ferromagnetic in r²SCAN, unlike the real metal; the moments lower that metal by about 40 meV per Y atom), hcp Mg, fcc Rh and fcc Al.", "Our list of phases has no other structure of this formula, so none was compared."], "values": {"formation_energy_eV_per_atom": -0.423, "energy_above_hull_meV_per_atom": 53, "cohesive_energy_eV_per_atom": 3.77, "band_gap_eV": 0.0, "states_at_fermi_level_per_eV_per_atom": 0.84, "unenhanced_sommerfeld_coefficient_mJ_per_K2_per_mol_of_atoms": 1.99, "density_g_per_cm3": 4.01, "volume_Å3_per_atom": 22.83, "magnetic_order": "none", "dimensions_of_bonding": 3, "is_polar": false, "nearest_neighbours_Å": {"Mg–Rh": 2.78, "Mg–Al": 2.89, "Y–Rh": 2.97}, "neighbours": {"Y": "1 Rh at 2.97 Å, 4 Al at 3.13 Å and 6 Mg (4 at 3.38 and 2 at 3.45 Å)", "Mg": "2 Rh at 2.78 Å, 2 Al at 2.89 Å, 2 Mg at 2.99 Å and 6 Y (4 at 3.38 and 2 at 3.45 Å)", "Rh": "6 Mg at 2.78 Å and 3 Y at 2.97 Å", "Al": "3 Mg at 2.89 Å and 6 Y at 3.13 Å"}, "shortest_distances_of_other_pairs_Å": {"Y–Y": 3.89}, "lowest_mixture_of_other_formulas": [{"formula": "YMg2", "space_group": "P6_3/mmc", "share_of_atoms": 0.333, "formation_energy_eV_per_atom": -0.108, "structure_is_from": "the Materials Project"}, {"formula": "YMgAl", "space_group": "P-62m", "share_of_atoms": 0.333, "formation_energy_eV_per_atom": -0.364, "structure_is_from": "the Materials Project"}, {"formula": "YRhAl", "space_group": "Pnma", "share_of_atoms": 0.333, "formation_energy_eV_per_atom": -0.956, "structure_is_by_analogy": true}], "energy_above_that_mixture_meV_per_atom": 53}, "structure": {"cell": {"a": 7.367, "c": 4.371}, "sites": [["Y", "3f", 0.4032, 0, 0], ["Mg", "3g", 0.7659, 0, 0.5], ["Rh", "1a", 0, 0, 0], ["Al", "2d", "1/3", "2/3", 0.5]], "relaxed_in": "r²SCAN", "before_relaxation": {"source": "a calculated one from the Open Quantum Materials Database", "space_group": "P-62m", "cell": {"a": 7.409, "c": 4.339}, "sites": [["Y", "3f", 0.4036, 0, 0], ["Mg", "3g", 0.7645, 0, 0.5], ["Rh", "1a", 0, 0, 0], ["Al", "2d", "1/3", "2/3", 0.5]]}}, "notes_on_the_results": {"notes": ["No lower state came from starting with parallel or opposed spins."]}, "run_times": {"relaxation_and_ground_state": ["The learned potential PET-MAD, first guess at the structure, which DFT may not use (9 atoms): 13 s on 4 vCPUs (Intel Xeon).", "r²SCAN single point, 9 runs: from 7 s (9 atoms, 200 k-points, light settings) to 44 s (9 atoms, 200 k-points, spin-polarised, light settings) on 4 vCPUs (AMD EPYC), summing to 3.1 min.", "r²SCAN single point, 3 runs (18 atoms, spin-polarised, light settings): from 18 s (100 k-points) to 32 s (144 k-points) on 16 vCPUs (AMD EPYC), summing to 73 s.", "r²SCAN relaxation (9 atoms, 225 k-points, 4 steps): 17 s on 4 vCPUs (AMD EPYC).", "r²SCAN single point with band energies (9 atoms, 243 k-points, bands at 116 k-points): 11 s on 16 vCPUs (AMD EPYC).", "Together these used 37 vCPU-minutes."]}}